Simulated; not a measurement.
{"formula": "Mg3Rh2Ag3", "space_group": "P-62m", "property": "Bader charges", "method": {"name": "r²SCAN, with Bader's analysis of the density", "program": "our DFT code", "known_error": "In our tests on over 100 crystals, our DFT code's and VASP's mean charges of an element differed by 0.01 e in the median, and by about 0.3 e at most, in perchlorates, where our DFT code's match a calculation with all the electrons."}, "notes": ["A Bader charge is not an oxidation state: in a salt it's usually smaller, and in an alloy it also counts how the atoms share the space.", "Our own script averages the atoms' charges, and gives any maximum of the density on a bond between two like atoms of a non-metal or metalloid to those atoms.", "Electrons between the atoms, as in an electride, count as an atom's unless the density has a maximum there."], "structure": {"cell": {"a": 7.056, "c": 3.131}, "sites": [["Mg", "3f", 0.411, 0, 0], ["Rh", "2d", "1/3", "2/3", 0.5], ["Ag", "3g", 0.7704, 0, 0.5]], "relaxed_in": "r²SCAN", "starting_structure": "a calculated one from the Alexandria database"}, "values": {"mean_charges_e": {"Mg": 1.57, "Rh": -1.63, "Ag": -0.48}, "mean_basin_volumes_Å3": {"Mg": 5.8, "Rh": 25.6, "Ag": 22.2}}, "ground_state": {"method": "r²SCAN", "program": "our DFT code", "energy_above_hull_meV_per_atom": 115, "magnetic_order": "none"}, "run_times": {"this_property": ["Our DFT code, r²SCAN single point with Bader charges (8 atoms, 784 k-points): 31 s on 4 vCPUs (Intel Xeon)."]}}